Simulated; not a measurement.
{"formula": "Ti2AlC0.75N0.25", "space_group": "P6_3/mmc", "property": "random alloy", "of": {"alloy": "Ti2AlC1-xNx", "x": 0.25}, "method": {"name": "r²SCAN on a special quasirandom cell of 64 atoms, at 0 K and without the entropy of mixing", "program": "The DFT code, and icet 4.0 for the arrangement", "known_error": "We have no test on such alloys, and in our tests on six alloys of two metals, the mixing energy missed the measured or fitted one by 17 meV per atom on average, and by 48 in Cu–Au."}, "notes": ["Neither end member was found to have moments, and the cell was calculated without spin.", "The cell holds only 4 N atoms, so it is a rough stand-in for a random alloy.", "The distances are means over each shared site's 6 nearest atoms.", "The formation energy is relative to ω-Ti (lower in r²SCAN than its usual form), fcc Al, graphite and N₂ molecules.", "Our list of phases has no other structure of this formula, so none was compared."], "structure": {"cell": {"a": 3.041, "c": 13.636}, "sites": [["Ti", "4f", "1/3", "2/3", 0.5838], ["Al", "2c", "1/3", "2/3", 0.25], [{"C": 0.75, "N": 0.25}, "2a", 0, 0, 0]], "relaxed_in": "r²SCAN", "starting_structure": "one between the relaxed Ti2AlC and Ti2AlN, both begun in the structure of Ti2AlC, which is a calculated one from the Materials Project"}, "values": {"mixing_energy_meV_per_atom": -9.1, "interaction_parameter_eV_per_shared_site": -0.195, "formation_energy_eV_per_atom": -0.925, "density_g_per_cm3": 4.11, "volume_Å3_per_atom": 13.65, "volume_above_vegards_law_percent": 0.0, "mean_nearest_neighbour_distances_Å": {"Ti–C": 2.1, "Ti–N": 2.08}}, "ground_state": {"method": "r²SCAN", "program": "dft", "energy_above_hull_meV_per_atom": 0}, "notes_on_the_results": {"notes": ["The mixing energy takes the end members on the cell's own k-points, and would be −9.4 meV per atom with them on their usual meshes. In our tests on small cells of metals, the k-points left errors of up to 4 meV per atom in the mixing energy.", "The structure is the supercell's average, in Ti2AlC's symmetry, and the atoms lie up to 0.02 Å from its sites. A learned potential took the relaxation's first steps, and DFT finished it."]}, "run_times": {"this_property": ["r²SCAN single point, 12 runs (8 atoms): from 5 s (432 k-points, light settings) to 60 s (960 k-points) on 4 vCPUs, summing to 4.1 min.", "r²SCAN single point (64 atoms, 120 k-points): 10 min on 16 vCPUs (AMD EPYC).", "r²SCAN relaxation, 2 runs (8 atoms, 5 steps): 32 s (441 k-points) and 37 s (432 k-points) on 4 vCPUs.", "r²SCAN relaxation (64 atoms, 60 k-points, 5 steps): 21 min on 16 vCPUs (AMD EPYC).", "r²SCAN single point with band energies, 2 runs (8 atoms, 507 k-points): 8 s (bands at 164 k-points) and 10 s (bands at 174 k-points) on 4 vCPUs.", "The learned potential PET-MAD, first guess at the structure, which DFT may not use (8 atoms): 12 s on 4 vCPUs (AMD EPYC).", "The learned potential PET-MAD, relaxations of the shaken end members, with the choice of their supercell (64 atoms): 37 s on 4 vCPUs (AMD EPYC).", "icet and the learned potential PET-MAD, search for a special quasirandom structure, and its relaxation to start DFT from (64 atoms): 29 s on 4 vCPUs (AMD EPYC).", "Together these used 8.7 vCPU-hours.", "Its runs, timed or not, include those on its pure end members."]}}